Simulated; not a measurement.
{"formula": "Sr3ScTi2O9", "space_group": "P-3m1", "property": "magnetic moments under pressure", "method": {"name": "r²SCAN, from cells of slightly less and more volume with the shape and atoms relaxed, at 0 K", "program": "dft", "known_error": "In our tests of r²SCAN on three strongly magnetic metals, the net moment's fall with pressure was within 12% of the measured one in two of them, but three times too small in YFe₂, and in 29 crystals whose d ln m/d ln V was 1 or more, another meta-GGA found no magnetic order in half, and typically differed by a factor of two in the rest."}, "notes": ["The remaining notes are on the crystal's structure and ground state.", "r²SCAN can give a metal moments that are too large, or that the real one lacks, and can choose the wrong order."], "caution": "The crystal's structure or ground state is in some doubt; see the notes after the results.", "values": {"log_moment_slope_with_log_volume": 0.57, "hydrostatic_bulk_modulus_GPa": 163}, "structure": {"cell": {"a": 5.615, "c": 6.89}, "sites": [["Sr", "1a", 0, 0, 0], ["Sr", "2d", "1/3", "2/3", 0.3293], ["Sc", "1b", 0, 0, 0.5], ["Ti", "2d", "1/3", "2/3", 0.8314], ["O", "3e", 0.5, 0, 0], ["O", "6i", 0.1716, 0.8284, 0.6752]], "relaxed_in": "r²SCAN", "starting_structure": "a calculated one from the Alexandria database"}, "ground_state": {"method": "r²SCAN", "program": "dft", "energy_above_hull_meV_per_atom": 38, "magnetic_order": "ferromagnetic", "kind_of_order_is_decided_in_this_method": false}, "notes_on_the_results": {"notes": ["With 2% less and more volume (steps of 0.02 in ln V), and the shape and atoms relaxed, in the same magnetic order, the pressure changes by +3.42 and −3.11 GPa, which is a bulk modulus of 163 GPa. Each 1% of volume changes a by 0.33% and c by 0.34%.", "The integral of the spin density's size, which is 0.09 μB per atom, changes by −1.26% when squeezed and by +1.01% when stretched, so d ln m/d ln V is 0.57. The net moment changes by −0.006 and +0.004 μB per formula unit.", "The remaining notes are on the crystal's structure and ground state.", "The magnetic order is undecided, since the lowest states are too close to rank with confidence.", "The ground state's Fermi level lies about 0.3 eV below a gap of about 2.8 eV, with 1 hole between them for every 15 atoms. The crystal's carriers and moments are those of holes in its anions' p bands. A functional without exact exchange spreads such holes too far, and so can a hybrid on the same symmetric structure. A real crystal would probably trap them, on single anions or in bonds between two, and not be a magnetic metal."]}, "run_times": {"this_property": ["r²SCAN relaxation in a fixed cell, 5 runs (15 atoms, 525 k-points, spin-polarised): from 22 s (3 steps) to 37 s (5 steps) on 16 vCPUs (AMD EPYC), summing to 2.3 min."]}}